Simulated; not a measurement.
{"formula": "Ba3InP3", "space_group": "Pnma", "property": "electric field gradients and quadrupole couplings", "method": {"name": "r²SCAN+rVV10", "program": "dft", "known_error": "In our tests on 74 crystals, 83 quadrupole couplings of various elements lay typically 10% from the measured ones, and within 25% four times in five, though small ones can be far off."}, "notes": ["The gradients are for atoms at rest. Vzz is the tensor's principal value of largest size. A coupling is the size of eQVzz/h, for the isotope's tabulated quadrupole moment Q (Stone, IAEA, INDC(NDS)-0833, 2021). A site's number counts its element's sites in the structure's order.", "Spin–orbit coupling is left out, which can move the gradients at and beside In. In our tests it moved some heavy elements' by next to nothing, and Bi's in Bi₂Se₃ by over half."], "caution": "Some of these results are doubtful; see the notes after them.", "structure": {"cell": {"a": 13.748, "b": 4.5, "c": 14.124}, "sites": [["Ba", "4c", 0.0829, 0.25, 0.1066], ["Ba", "4c", 0.2768, 0.25, 0.303], ["Ba", "4c", 0.3652, 0.25, 0.0021], ["In", "4c", 0.0529, 0.25, 0.7038], ["P", "4c", 0.0409, 0.25, 0.3503], ["P", "4c", 0.0843, 0.25, 0.8835], ["P", "4c", 0.2294, 0.25, 0.6303]], "relaxed_in": "r²SCAN+rVV10", "starting_structure": "a calculated one from the Alexandria database"}, "values": {"sites": {"Ba1": {"Vzz_1e21_V_per_m2": 4.24, "asymmetry": 0.65, "isotope": "137Ba", "quadrupole_coupling_size_MHz": 24.2, "highest_NQR_line_MHz": 12.9}, "Ba2": {"Vzz_1e21_V_per_m2": 11.1, "asymmetry": 0.1, "isotope": "137Ba", "quadrupole_coupling_size_MHz": 63.1, "highest_NQR_line_MHz": 31.6}, "Ba3": {"Vzz_1e21_V_per_m2": 12.0, "asymmetry": 0.13, "isotope": "137Ba", "quadrupole_coupling_size_MHz": 68.4, "highest_NQR_line_MHz": 34.3}, "In": {"Vzz_1e21_V_per_m2": -6.18, "asymmetry": 0.35, "Vzz_axis": "at 20° to its shortest bond (to P)", "isotope": "115In", "quadrupole_coupling_size_MHz": 115, "highest_NQR_line_MHz": 19.1}, "P1": {"Vzz_1e21_V_per_m2": -6.89, "asymmetry": 0.97}, "P2": {"Vzz_1e21_V_per_m2": 7.98, "asymmetry": 0.26}, "P3": {"Vzz_1e21_V_per_m2": 7.54, "asymmetry": 0.18}}}, "ground_state": {"method": "r²SCAN+rVV10", "program": "dft", "energy_above_hull_meV_per_atom": 0, "magnetic_order": "none"}, "notes_on_the_results": {"notes": ["By Löwdin's projections, In's p orbital along the axis of Vzz holds 0.63 electrons, and the two across it 0.59 each on average. These counts move charge from anions to cations, so they compare only between sites with like neighbours, and to about 0.03 electron. In our tests an imbalance of under 0.2 electron followed the gradient poorly.", "Where the asymmetry is near 1, Vzz's sign and axis say little.", "The remaining notes are on the crystal's structure and ground state.", "Learned potentials relaxed some other structures of this formula and put them higher, and DFT didn't calculate them, so one may still be lower.", "At its size, the gap in r²SCAN+rVV10 is typically 20 to 40% too narrow, by our tests, and can be under half the real one."]}, "run_times": {"this_property": ["r²SCAN+rVV10 single point with electric field gradients (28 atoms, 60 k-points): 21 s on 16 vCPUs (AMD EPYC).", "r²SCAN+rVV10 single point (28 atoms, 60 k-points): 37 s on 16 vCPUs (AMD EPYC).", "Together these used 15 vCPU-minutes."]}}